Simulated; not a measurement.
{"formula": "CaCuAu4Zn2", "space_group": "R-3m", "property": "Bader charges", "method": {"name": "r²SCAN, with Bader's analysis of the density", "program": "our DFT code", "known_error": "In our tests on over 100 crystals, our DFT code's and VASP's mean charges of an element differed by 0.01 e in the median, and by about 0.3 e at most, in perchlorates, where our DFT code's match a calculation with all the electrons."}, "notes": ["Sites are numbered by element in the order of the structure's list, and are given only where an element's atoms differ by 0.05 e or more.", "A Bader charge is not an oxidation state: in a salt it's usually smaller, and in an alloy it also counts how the atoms share the space.", "Our own script averages the atoms' charges, and gives any maximum of the density on a bond between two like atoms of a non-metal or metalloid to those atoms.", "Electrons between the atoms, as in an electride, count as an atom's unless the density has a maximum there.", "The values leave out spin–orbit coupling."], "values": {"mean_charges_e": {"Ca": 1.46, "Cu": 0.34, "Au": -0.72, "Zn": 0.54}, "charges_of_unlike_sites_e": {"Au1": -0.5, "Au2": -0.95}, "mean_basin_volumes_Å3": {"Ca": 13.8, "Cu": 11.0, "Au": 23.5, "Zn": 13.0}}, "structure": {"cell": {"a": 4.388, "c": 26.05}, "sites": [["Ca", "3a", 0, 0, 0], ["Cu", "3b", 0, 0, 0.5], ["Au", "6c", 0, 0, 0.1321], ["Au", "6c", 0, 0, 0.4008], ["Zn", "6c", 0, 0, 0.2393]], "relaxed_in": "r²SCAN", "starting_structure": "a calculated one from the Alexandria database"}, "ground_state": {"method": "r²SCAN", "program": "our DFT code", "energy_above_hull_meV_per_atom": 88, "magnetic_order": "none"}, "run_times": {"this_property": ["Our DFT code, r²SCAN single point with Bader charges (8 atoms, 722 k-points): 46 s on 4 vCPUs (Intel Xeon)."]}}